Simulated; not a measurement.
{"formula": "Rb3La3NpSe8", "space_group": "R-3m", "property": "effective masses", "method": {"name": "r²SCAN+rVV10 without spin–orbit coupling or phonons, as the bare bands' conductivity masses, averaged over each edge's carriers at 300 K", "program": "The DFT code and BoltzTraP2 26.3.1"}, "notes": ["A carrier's mass is the harmonic mean over directions.", "The distance to the next band is the least at one k-point, among the states within 0.1 eV of the edge.", "The masses are averaged over magnetic domains.", "The moments are held in their order, which a real crystal may have lost at 300 K. Another order, even of nearly the same energy, can halve or double a heavy mass.", "Values are capped at 50 mₑ. A heavier mass is only rough, and the interpolation's noise can make it far too light.", "In reality an actinide's 5f bands are much changed by spin–orbit coupling and by correlation, which are left out, so the figures for any edge that is made of them are only a rough guide.", "The remaining notes are on the crystal's structure and ground state.", "A partly filled 5f shell has several states in r²SCAN, and a calculation can end in one that is up to 0.1 eV per atom above the lowest, with another gap and another ranking of the magnetic orders.", "The ground state's moments on neptunium are the spins alone, without the orbital moments that spin–orbit coupling brings. The real moments on neptunium, and their order, may be quite different, or they may vanish.", "r²SCAN puts the filled 5f levels of neptunium too high and the empty ones too low, so the real gap may be much wider than r²SCAN's.", "With spin–orbit coupling a gap in r²SCAN+rVV10 is usually too narrow, so it needn't be nearer the real one than the gap without.", "r²SCAN+rVV10 can choose the wrong magnetic order, or give one to a crystal that really has none."], "caution": "Some of these results are doubtful; see the notes after them.", "values": {"electron_mass_mₑ": 5.4, "electron_masses_by_direction_mₑ": {"in the ab plane": 3.6, "along c": "over 50"}, "electron_density_of_states_mass_mₑ": 7.1, "effective_density_of_conduction_states_at_300_K_per_cm3": 4.8e+20, "distance_to_the_next_conduction_band_of_its_spin_eV": 0.0, "hole_mass_mₑ": 4.7, "hole_masses_by_direction_mₑ": {"in the ab plane": 3.3, "along c": 26}, "hole_density_of_states_mass_mₑ": 3.8, "effective_density_of_valence_states_at_300_K_per_cm3": 1.8e+20, "distance_to_the_next_valence_band_of_its_spin_eV": 0.03}, "structure": {"cell": {"a": 8.748, "c": 23.907}, "sites": [["Rb", "9d", 0.5, 0, 0.5], ["La", "9e", 0.5, 0, 0], ["Np", "3a", 0, 0, 0], ["Se", "6c", 0, 0, 0.2652], ["Se", "18h", 0.158, 0.842, 0.065]], "relaxed_in": "r²SCAN+rVV10", "starting_structure": "a calculated one from the Alexandria database"}, "ground_state": {"method": "r²SCAN+rVV10", "program": "dft", "energy_above_hull_meV_per_atom": 23, "magnetic_order": "antiferromagnetic", "kind_of_order_is_decided_in_this_method": false}, "notes_on_the_results": {"notes": ["Electrons: 3.59 mₑ in the ab plane and 1200 along c, with a harmonic mean of 5.38. Their density-of-states mass, with all bands and valleys, is 7.12 mₑ. At the edge's own wavevector, the next band of its spin lies 0.09 eV higher. Among the states within 0.1 eV of the edge, that vertical distance falls to zero.", "HSE06 puts a band edge in another valley, so the masses may differ from these.", "The gap of these bands, 1.40 eV, is well under HSE06's, 2.53, so their edges may be other states than the real ones, or have other shapes.", "The magnetic cell is twice as large as the crystal's primitive cell. That folds the bands, so the next band can be the same one, brought from another wavevector.", "The remaining notes are on the crystal's structure and ground state.", "The magnetic order is undecided, since the orders that were compared may have ended in different structures or states.", "The ground state's band edges weren't searched for again with spin–orbit coupling, so its gap with that may be too wide."], "on_the_method": {"known_error": "We have no test on magnets or on bands as narrow as its electrons' and holes', whose masses depend strongly on the functional, and whose real carriers often hop as small polarons."}}, "run_times": {"this_property": ["r²SCAN+rVV10 single point with band energies, 5 runs (30 atoms, 64 k-points, spin-polarised): from 4.6 min (bands at 21 k-points) to 18 min (bands at 320 k-points) on 16 vCPUs (Intel Xeon), summing to 62 min.", "BoltzTraP2, band interpolation and Boltzmann transport (30 atoms, 22 bands, 410 irreducible k-points): 3 s on 4 vCPUs (AMD EPYC).", "Together these used 17 vCPU-hours."]}}